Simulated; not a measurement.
{"formula": "Cs2Bi2ZnSe5", "space_group": "Pnma", "property": "refractive index and optical absorption", "method": {"name": "r²SCAN with spin–orbit coupling, by independent particles, with the shift that would give HSE06's gap without the coupling, and without excitons, local fields or phonons", "program": "dft", "known_error": "In our tests it missed 15 measured gaps of compounds of Tl, Pb or Bi by 0.4 eV on average, mostly too low, and eight refractive indices were 4% too high."}, "notes": ["Each transition is smeared by 0.1 eV, which limits how well an onset is placed.", "The remaining notes are on the crystal's structure and ground state.", "Without spin–orbit coupling, the gap in r²SCAN+rVV10 of a compound of Pb, Bi or Po can be far wider than the real one, as it is in PbTe and Bi₂Te₃.", "With spin–orbit coupling a gap in r²SCAN+rVV10 is usually too narrow, so it needn't be nearer the real one than the gap without."], "caution": "The crystal's structure or ground state is in some doubt; see the notes after the results.", "values": {"refractive_index_at_long_wavelengths": 2.9, "electronic_permittivity": 8.39, "refractive_index_at_589_nm": 3.48, "refractive_index_at_589_nm_by_polarisation": {"along a": 3.08, "along b": 3.75, "along c": 3.61}, "birefringence_at_long_wavelengths": 0.342, "birefringence_at_589_nm": 0.672, "abbe_number": null, "onset_of_direct_absorption_at_1_per_μm_eV": 1.51, "onset_above_band_gap_eV": 0.08, "onset_of_direct_absorption_at_10_per_μm_eV": 2.01, "direct_absorption_at_589_nm_per_μm": 13, "efficiency_of_an_ideal_solar_cell_0.5_μm_thick_by_direct_absorption_percent": 29.3}, "structure": {"cell": {"a": 16.406, "b": 4.238, "c": 18.749}, "sites": [["Cs", "4c", 0.0049, 0.25, 0.1233], ["Cs", "4c", 0.46, 0.25, 0.8821], ["Bi", "4c", 0.253, 0.25, 0.5174], ["Bi", "4c", 0.2922, 0.25, 0.1985], ["Zn", "4c", 0.2034, 0.25, 0.8562], ["Se", "4c", 0.1041, 0.25, 0.7564], ["Se", "4c", 0.1362, 0.25, 0.9732], ["Se", "4c", 0.2134, 0.25, 0.3453], ["Se", "4c", 0.3214, 0.25, 0.6524], ["Se", "4c", 0.3674, 0.25, 0.0601]], "relaxed_in": "r²SCAN+rVV10", "starting_structure": "a measured one from the Crystallography Open Database"}, "ground_state": {"method": "r²SCAN+rVV10", "program": "dft", "energy_above_hull_meV_per_atom": 0, "magnetic_order": "none"}, "notes_on_the_results": {"notes": ["Every transition is moved up by 0.31 eV, which without the coupling would make the least direct gap 2.12 eV, as in HSE06. The coupling narrows r²SCAN's least direct gap by 0.61 eV, to 1.20 eV, which the shift makes 1.51 eV. It narrows r²SCAN's band gap by 0.60 eV, and the same change turns the 2.03 eV in HSE06 into 1.44 eV.", "Some polarisation reaches 1 per μm at 1.51 eV, and at 1.67 eV all of them do, a spread of 0.16 eV. By axis, it is first reached at 1.67 eV along a, 1.55 eV along b and 1.51 eV along c.", "Up to 9 eV, the mean ε₂, smoothed by 0.1 eV, has peaks of 9.3 at 3.1 eV, 9.3 at 3.9 eV and 9.7 at 4.7 eV.", "Light of 589 nm lies above the direct gap, so the index there is the real part of a complex one, which we haven't tested and which can change fast with the wavelength. The mean index doesn't rise from 656 nm to 486, where it is 3.47 and 3.43, so it has no Abbe number.", "Sunlight (AM1.5G) offers 31.4 mA/cm² above the band gap of 1.44 eV, of which a film 500 nm thick on a mirror, with no reflection at its front, absorbs 28.0 by direct transitions. With only the radiative loss of a perfect absorber with that gap, a film's efficiency would be 29.3%.", "Without the coupling, by the same functional and shift, absorption would reach 1 per μm at 2.12 eV, which is 0.09 eV above its band gap of 2.03 eV; the spread between polarisations would be 0.40 eV; the index at 589 nm would be 3.26; a film's efficiency would be 18.4%.", "The remaining notes are on the crystal's structure and ground state.", "The ground state's band edges weren't searched for again with spin–orbit coupling, so its gap with that may be too wide."]}, "run_times": {"this_property": ["r²SCAN single point (40 atoms, 8 k-points): 36 s on 4 vCPUs (Intel Xeon).", "r²SCAN single point (40 atoms, 32 k-points): 19 s on 16 vCPUs (AMD EPYC).", "r²SCAN single point with band energies, 2 runs (40 atoms, 8 k-points): 47 s (bands at 37 k-points) and 54 s (bands at 35 k-points) on 16 vCPUs (AMD EPYC).", "HSE06 single point with band energies (40 atoms, 4 k-points, bands at 10 k-points): 79 s on 32 vCPUs (Intel Xeon).", "r²SCAN+SOC single point with band energies (40 atoms, 8 k-points, with a search for the band edges over many further k-points): 2.5 min on 16 vCPUs (Intel Xeon).", "r²SCAN+SOC single point with independent-particle optics (40 atoms, 24 k-points, 192-point k-mesh for the optics, 1,008 bands): 37 min on 16 vCPUs (AMD EPYC).", "r²SCAN single point with independent-particle optics, 2 runs (40 atoms, 504 bands): 99 s (20 k-points, 10-point k-mesh for the optics, k·p interpolation between the k-points) and 2.7 min (24 k-points, 192-point k-mesh for the optics) on 16 vCPUs (AMD EPYC).", "Together these used 13 vCPU-hours."]}}